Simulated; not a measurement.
{"formula": "C6H22N4O16P4Zn4", "space_group": "P-1", "property": "electric field gradients and quadrupole couplings", "method": {"name": "r²SCAN+rVV10", "program": "dft", "known_error": "In our tests on 74 crystals, 83 quadrupole couplings of various elements lay typically 10% from the measured ones, and within 25% four times in five, though small ones can be far off."}, "notes": ["The gradients are for atoms at rest. Vzz is the tensor's principal value of largest size. A coupling is the size of eQVzz/h, for the isotope's tabulated quadrupole moment Q (Stone, IAEA, INDC(NDS)-0833, 2021). A site's number counts its element's sites in the structure's order.", "Our tests had no ²H, and no ¹⁴N in a molecule. Where water or a CH₃, NH₃ or NH₄ group turns, a measured coupling is an average, and can be far smaller.", "The remaining notes are on the crystal's structure and ground state.", "The gap in r²SCAN+rVV10 is typically 20 to 30% too narrow, by our tests."], "caution": "Some of these results are doubtful; see the notes after them.", "values": {"sites": {"N1": {"Vzz_1e21_V_per_m2": 2.04, "asymmetry": 0.98, "isotope": "14N", "quadrupole_coupling_size_MHz": 1.01, "highest_NQR_line_MHz": 1.0}, "N2": {"Vzz_1e21_V_per_m2": 2.59, "asymmetry": 0.52, "Vzz_axis": "towards a neighbouring C", "isotope": "14N", "quadrupole_coupling_size_MHz": 1.28, "highest_NQR_line_MHz": 1.13}, "H1": {"Vzz_1e21_V_per_m2": 2.68, "asymmetry": 0.1, "isotope": "2H", "quadrupole_coupling_size_MHz": 0.185, "highest_NQR_line_MHz": 0.144}, "H2": {"Vzz_1e21_V_per_m2": 2.45, "asymmetry": 0.08, "isotope": "2H", "quadrupole_coupling_size_MHz": 0.169, "highest_NQR_line_MHz": 0.13}, "H3": {"Vzz_1e21_V_per_m2": 2.49, "asymmetry": 0.07, "isotope": "2H", "quadrupole_coupling_size_MHz": 0.172, "highest_NQR_line_MHz": 0.132}, "H4": {"Vzz_1e21_V_per_m2": 2.66, "asymmetry": 0.09, "isotope": "2H", "quadrupole_coupling_size_MHz": 0.183, "highest_NQR_line_MHz": 0.142}, "H5": {"Vzz_1e21_V_per_m2": 2.6, "asymmetry": 0.11, "isotope": "2H", "quadrupole_coupling_size_MHz": 0.18, "highest_NQR_line_MHz": 0.14}, "H6": {"Vzz_1e21_V_per_m2": 2.82, "asymmetry": 0.05, "isotope": "2H", "quadrupole_coupling_size_MHz": 0.195, "highest_NQR_line_MHz": 0.148}, "H7": {"Vzz_1e21_V_per_m2": 2.73, "asymmetry": 0.02, "isotope": "2H", "quadrupole_coupling_size_MHz": 0.189, "highest_NQR_line_MHz": 0.142}, "H8": {"Vzz_1e21_V_per_m2": 2.62, "asymmetry": 0.02, "isotope": "2H", "quadrupole_coupling_size_MHz": 0.181, "highest_NQR_line_MHz": 0.136}, "H9": {"Vzz_1e21_V_per_m2": 2.67, "asymmetry": 0.06, "isotope": "2H", "quadrupole_coupling_size_MHz": 0.185, "highest_NQR_line_MHz": 0.141}, "H10": {"Vzz_1e21_V_per_m2": 2.67, "asymmetry": 0.06, "isotope": "2H", "quadrupole_coupling_size_MHz": 0.185, "highest_NQR_line_MHz": 0.141}, "H11": {"Vzz_1e21_V_per_m2": 2.22, "asymmetry": 0.01, "isotope": "2H", "quadrupole_coupling_size_MHz": 0.153, "highest_NQR_line_MHz": 0.115}, "Zn1": {"Vzz_1e21_V_per_m2": 3.21, "asymmetry": 0.86, "isotope": "67Zn", "quadrupole_coupling_size_MHz": 9.46, "highest_NQR_line_MHz": 2.56}, "Zn2": {"Vzz_1e21_V_per_m2": 3.42, "asymmetry": 0.16, "isotope": "67Zn", "quadrupole_coupling_size_MHz": 10.1, "highest_NQR_line_MHz": 3.01}, "C1": {"Vzz_1e21_V_per_m2": 3.76, "asymmetry": 0.43}, "C2": {"Vzz_1e21_V_per_m2": 4.26, "asymmetry": 0.37}, "C3": {"Vzz_1e21_V_per_m2": 3.53, "asymmetry": 0.37}, "P1": {"Vzz_1e21_V_per_m2": -1.3, "asymmetry": 0.43}, "P2": {"Vzz_1e21_V_per_m2": -0.5, "asymmetry": 0.58}, "O1": {"Vzz_1e21_V_per_m2": 7.97, "asymmetry": 0.56, "isotope": "17O", "quadrupole_coupling_size_MHz": 4.93, "highest_NQR_line_MHz": 1.4}, "O2": {"Vzz_1e21_V_per_m2": 10.0, "asymmetry": 0.26, "isotope": "17O", "quadrupole_coupling_size_MHz": 6.22, "highest_NQR_line_MHz": 1.84}, "O3": {"Vzz_1e21_V_per_m2": 9.51, "asymmetry": 0.31, "isotope": "17O", "quadrupole_coupling_size_MHz": 5.89, "highest_NQR_line_MHz": 1.73}, "O4": {"Vzz_1e21_V_per_m2": 9.17, "asymmetry": 0.54, "isotope": "17O", "quadrupole_coupling_size_MHz": 5.67, "highest_NQR_line_MHz": 1.62}, "O5": {"Vzz_1e21_V_per_m2": 8.35, "asymmetry": 0.58, "isotope": "17O", "quadrupole_coupling_size_MHz": 5.17, "highest_NQR_line_MHz": 1.47}, "O6": {"Vzz_1e21_V_per_m2": 8.75, "asymmetry": 0.41, "isotope": "17O", "quadrupole_coupling_size_MHz": 5.42, "highest_NQR_line_MHz": 1.58}, "O7": {"Vzz_1e21_V_per_m2": 9.07, "asymmetry": 0.57, "isotope": "17O", "quadrupole_coupling_size_MHz": 5.61, "highest_NQR_line_MHz": 1.59}, "O8": {"Vzz_1e21_V_per_m2": 9.81, "asymmetry": 0.4, "isotope": "17O", "quadrupole_coupling_size_MHz": 6.07, "highest_NQR_line_MHz": 1.77}}}, "structure": {"cell": {"a": 8.19, "b": 8.155, "c": 8.943, "alpha": 111.03, "beta": 109.14, "gamma": 104.06}, "sites": [["N", "2i", 0.0409, 0.396, 0.2976], ["N", "2i", 0.2917, 0.78, 0.0882], ["H", "2i", 0.0152, 0.8953, 0.7987], ["H", "2i", 0.0412, 0.203, 0.0682], ["H", "2i", -0.0138, 0.5044, 0.7429], ["H", "2i", 0.0578, 0.3366, 0.5077], ["H", "2i", 0.1721, 0.6915, 0.6299], ["H", "2i", 0.1866, 0.4462, 0.3583], ["H", "2i", 0.1894, 0.7451, 0.1285], ["H", "2i", 0.3057, 0.6571, 0.0165], ["H", "2i", 0.2955, 0.0298, 0.0693], ["H", "2i", 0.3319, 0.8667, 0.9039], ["H", "2i", 0.4175, 0.8745, 0.2079], ["Zn", "2i", 0.208, 0.9726, 0.4663], ["Zn", "2i", 0.4815, 0.4661, 0.2203], ["C", "2i", 0.0212, 0.6021, 0.5634], ["C", "2i", 0.0405, 0.8024, 0.8573], ["C", "2i", 0.249, 0.8781, 0.9781], ["P", "2i", 0.1818, 0.2766, 0.8155], ["P", "2i", 0.4861, 0.7629, 0.5434], ["O", "2i", 0.022, 0.7271, 0.2421], ["O", "2i", 0.1678, 0.0948, 0.6714], ["O", "2i", 0.2554, 0.2797, 0.998], ["O", "2i", 0.3077, 0.4648, 0.8328], ["O", "2i", 0.2965, 0.143, 0.3758], ["O", "2i", 0.3938, 0.6512, 0.3355], ["O", "2i", 0.4121, 0.9204, 0.6001], ["O", "2i", 0.4232, 0.6239, 0.6123]], "relaxed_in": "r²SCAN+rVV10", "starting_structure": "a measured one from the Crystallography Open Database"}, "ground_state": {"method": "r²SCAN+rVV10", "program": "dft", "energy_above_hull_meV_per_atom": 71, "magnetic_order": "none"}, "notes_on_the_results": {"notes": ["By Löwdin's projections, N1's p orbital along the axis of Vzz holds 1.23 electrons, and the two across it 1.36 each on average; N2's p orbital along the axis of Vzz holds 1.26 electrons, and the two across it 1.42 each on average. These counts move charge from anions to cations, so they compare only between sites with like neighbours, and to about 0.03 electron. In our tests an imbalance of under 0.2 electron followed the gradient poorly.", "Where the asymmetry is near 1, Vzz's sign and axis say little."]}, "run_times": {"this_property": ["r²SCAN+rVV10 single point with electric field gradients (56 atoms, 96 k-points): 40 s on 16 vCPUs (AMD EPYC).", "r²SCAN+rVV10 single point (56 atoms, 96 k-points): 57 s on 16 vCPUs (AMD EPYC).", "Together these used 26 vCPU-minutes."]}}